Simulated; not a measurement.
{"formula": "Ca2Pt3Al4Si", "space_group": "P-4m2", "property": "Bader charges", "method": {"name": "r²SCAN, with Bader's analysis of the density", "program": "our DFT code", "known_error": "In our tests on over 100 crystals, our DFT code's and VASP's mean charges of an element differed by 0.01 e in the median, and by about 0.3 e at most, in perchlorates, where our DFT code's match a calculation with all the electrons."}, "notes": ["Sites are numbered by element in the order of the structure's list, and are given only where an element's atoms differ by 0.05 e or more.", "A Bader charge is not an oxidation state: in a salt it's usually smaller, and in an alloy it also counts how the atoms share the space.", "Our own script averages the atoms' charges, and gives any maximum of the density on a bond between two like atoms of a non-metal or metalloid to those atoms.", "Electrons between the atoms, as in an electride, count as an atom's unless the density has a maximum there.", "The values leave out spin–orbit coupling."], "values": {"mean_charges_e": {"Ca": 1.43, "Pt": -2.95, "Al": 1.82, "Si": -1.28}, "charges_of_unlike_sites_e": {"Pt1": -2.28, "Pt2": -3.28, "Al1": 1.9, "Al2": 1.89, "Al3": 1.75}, "mean_basin_volumes_Å3": {"Ca": 13.5, "Pt": 34.7, "Al": 7.7, "Si": 24.4}}, "structure": {"cell": {"a": 4.176, "c": 10.671}, "sites": [["Ca", "2g", 0, 0.5, 0.2465], ["Pt", "1a", 0, 0, 0], ["Pt", "2g", 0, 0.5, 0.632], ["Al", "1c", 0.5, 0.5, 0.5], ["Al", "1d", 0, 0, 0.5], ["Al", "2g", 0, 0.5, 0.8654], ["Si", "1b", 0.5, 0.5, 0]], "relaxed_in": "r²SCAN", "starting_structure": "a calculated one from the Alexandria database"}, "ground_state": {"method": "r²SCAN", "program": "our DFT code", "energy_above_hull_meV_per_atom": 87, "magnetic_order": "none"}, "repeats": [{"of": "Bader's analysis", "report": ["The program critic2 divided VASP's r²SCAN density of our DFT code's structure among the atoms by Bader's method.", "Bader charges, in e, as each element's mean: Ca +1.42, Pt −2.90, Al +1.79 and Si −1.27.", "Where an element's atoms differ, their charges by site are: Pt1 −2.26, Pt2 −3.23, Al1 +1.86, Al2 +1.84 and Al3 +1.72."]}], "run_times": {"this_property": ["Our DFT code, r²SCAN single point with Bader charges (10 atoms, 486 k-points): 32 s on 4 vCPUs (AMD EPYC)."]}}